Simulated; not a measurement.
{"material": "P6₃/mmc Sm(0001) on I4/m Zr₅Te₄(110)", "family": "joints between two conductors", "design": {"substrate": "Zr5Te4", "film": "Sm", "fit": 1}, "method": "One abrupt interface between two stoichiometric slabs in vacuum, at 0 K, with the film strained to the substrate. Indices are on the axes of each space group's standard setting. Each crystal was relaxed beforehand in r²SCAN+rVV10 in VASP. The learned potential PET-MAD ranked its faces and endings, and with D3 chose the arrangement, and but for magnetic metals and some other magnets set the film's thinning and inner displacements and each slab's far face, which DFT holds as they are. r²SCAN+rVV10 in our DFT code (PAW, 480 eV, dipole correction) relaxed up to 6 Å on each side of the interface, and the same atoms of each slab alone, for up to three pairs of endings. The values are those of the pair with the highest work of separation less the cost of its two cuts, which is the potential's less what the bare slabs gain in DFT.", "check_against_measurements": {"summary": "The works were compared with published values for 30 pairs. The 6 pairs of solid elements, whose values rest on estimated surface energies, were 0.27 J/m² off (root mean square), but the 24 of a metal on a carbide, nitride or boride, mostly measured as liquid drops and then raised by 28% (the median by which the solid metals' calculated surface energies exceed their liquids' measured surface tensions), were 1.3 J/m² too high on average, and their differences hardly beat predicting none (1.15 against 1.26 J/m²). The work functions of 41 faces, nearly all of elements, were 0.31 eV off, and 0.11 eV too low on average. Works between other compounds, and the distance, are unchecked. About a fifth of the library was added after this comparison: most of its magnets, ordered alloys and semimetals, every crystal of over 24 atoms, and those with Pr, Nd or a noble gas.", "properties": {"work of separation": {"bar": "missed, with an error in a change of 1.18 J/m², against a bar of 0.45 and 1.44 for predicting no change", "least_change_taken_as_resolved": "1.45 J/m²"}, "contact potential": {"bar": "missed, with an error in a change of 0.41 eV, against a bar of 0.30 and 0.82 for predicting no change", "least_change_taken_as_resolved": "0.45 eV"}}}, "known_limit": "Where our DFT code holds a lanthanide's 4f shell in the core, it uses pslibrary's PAW files with an added f projector. That projector was set by agreement with VASP, so a repeat in VASP isn't wholly independent.", "warnings": ["The 4f electrons of Sm are held in the core, as for a trivalent atom, by pslibrary's PAW files with an added f projector that was set by agreement with VASP.", "Nothing tests how far the two crystals would react in time, or whether this interface could be grown. Other faces, endings or oxygen contents can give very different values."], "substrate": {"formula": "Zr5Te4", "space_group": "I4/m", "lattice_lengths_A": [10.804, 10.804, 3.87], "face": "(110)", "cells_in_the_ending": 1, "outer_planes_before_relaxing": "ZrTe, Te at 0.8 Å, Zr at 2.1 Å, Zr at 2.5 Å", "on_the_relaxed_bare_face": "each element's outermost atom lies at a depth of 0.0 Å for Te and 0.4 Å for Zr", "bare_work_function_eV": 3.61}, "film": {"formula": "Sm", "space_group": "P6_3/mmc", "lattice_lengths_A": [3.631, 3.631, 11.685], "face": "(0001)", "cells_in_the_ending": 1, "outer_planes_before_relaxing": "Sm, Sm at 2.9 Å", "note": "The lattice lengths are the unstrained crystal's, and the bare levels the strained film's.", "bare_work_function_eV": 3.36}, "fit": "13 cells of Sm(0001) on 5 of Zr₅Te₄(110), with [4-510] along [1-13], in 147.8 Å² and 142 atoms; the film is strained by +4.1% and −4.4% in the plane and +0.2% along its normal", "values": {"work_of_separation_J_per_m2": 1.74, "shortest_distance_across_A": 3.03, "contact_potential_eV": -0.25}, "standard_errors": {}, "definitions": {"work_of_separation_J_per_m2": "The energy to part the interface into two relaxed slabs, with the film still strained.", "shortest_distance_across_A": "The shortest distance between an atom of the substrate and one of the film.", "contact_potential_eV": "The film's work function less the substrate's, on the bare faces that join."}, "search": ["the learned potential PET-MAD, with D3's dispersion, relaxed 32 placings, and has a work of separation of 1.85 J/m² for this one", "Zr₅Te₄ ends, before relaxing and in one cell of its face, in ZrTe, Te at 0.8 Å, Zr at 2.1 Å, Zr at 2.5 Å", "Sm ends, before relaxing and in one cell of its face, in Sm, Sm at 2.9 Å", "the potential has no spin, and was given Y in place of Sm"], "other_endings": [], "bonding": "shortest distance across 3.03 Å (Sm–Te, the film's atom first); contacts within 1.17 times their covalent radii and 0.7 Å of both atoms' shortest: Sm–Te 16.9 per nm² at 3.03–3.81 Å, Sm–Zr 8.8 per nm² at 3.12–3.77 Å", "structure": {"cell_A": [[5.804, 7.64, 0.0], [-13.544, 7.64, 0.0], [0.0, 0.0, 38.4]], "symbols": "Te Zr Te Zr Zr Zr Te Zr Te Te Zr Te Zr Zr Zr Te Zr Te Te Zr Te Zr Zr Zr Te Zr Te Te Zr Te Zr Zr Zr Te Zr Te Te Zr Te Zr Zr Zr Te Zr Te Te Zr Te Zr Zr Zr Te Zr Te Te Zr Te Zr Zr Zr Te Zr Te Te Zr Te Zr Zr Zr Te Zr Te Te Zr Te Zr Zr Zr Te Zr Te Te Zr Te Zr Zr Zr Te Zr Te Sm Sm Sm Sm Sm Sm Sm Sm Sm Sm Sm Sm Sm Sm Sm Sm Sm Sm Sm Sm Sm Sm Sm Sm Sm Sm Sm Sm Sm Sm Sm Sm Sm Sm Sm Sm Sm Sm Sm Sm Sm Sm Sm Sm Sm Sm Sm Sm Sm Sm Sm Sm", "substrate_atoms": 90, "positions_from_the_learned_potential_A": [[-5.81, 9.32, 7.39], [-11.61, 7.19, 7.75], [-7.74, 12.7, 8.17], [-7.74, 10.07, 9.48], [-9.67, 7.63, 10.0], [-5.8, 12.82, 10.4], [-5.8, 10.18, 11.7], [-7.74, 8.09, 12.41], [-7.74, 13.52, 12.49], [-7.74, 9.4, 15.04], [-7.74, 14.83, 15.12], [-5.8, 12.72, 15.84], [-5.8, 10.1, 17.16], [-7.75, 7.65, 17.54], [-7.75, 12.8, 18.04], [-7.8, 10.21, 19.42], [-5.83, 8.15, 19.8], [-5.77, 13.49, 20.12], [-1.94, 9.32, 7.39], [-7.74, 7.19, 7.75], [-3.87, 12.7, 8.17], [-3.87, 10.07, 9.48], [-5.8, 7.63, 10.0], [-7.74, 5.18, 10.4], [-1.93, 10.18, 11.7], [-3.87, 8.09, 12.41], [-9.67, 5.88, 12.49], [-3.87, 9.4, 15.04], [-9.67, 7.19, 15.12], [-7.73, 5.09, 15.82], [-1.91, 10.11, 17.17], [-3.83, 7.64, 17.54], [-3.85, 12.79, 18.02], [-3.84, 10.22, 19.45], [-1.85, 8.09, 19.83], [-7.69, 5.97, 20.06], [1.93, 9.32, 7.39], [-3.87, 7.19, 7.75], [-5.81, 5.06, 8.17], [0.0, 10.07, 9.48], [-1.94, 7.63, 10.0], [-3.87, 5.18, 10.4], [-3.87, 2.54, 11.7], [-0.0, 8.09, 12.41], [-5.8, 5.88, 12.49], [-0.0, 9.4, 15.04], [-5.8, 7.19, 15.12], [-3.87, 5.08, 15.8], [-3.88, 2.47, 17.16], [0.02, 7.63, 17.55], [-5.76, 5.17, 18.01], [0.03, 10.27, 19.5], [1.89, 8.05, 19.87], [-3.86, 6.01, 20.1], [-9.68, 9.32, 7.39], [3.87, 7.19, 7.75], [1.93, 5.06, 8.17], [-11.61, 10.07, 9.48], [-7.74, 15.27, 10.0], [3.87, 5.18, 10.4], [-9.67, 10.18, 11.7], [-11.61, 8.09, 12.41], [1.93, 5.88, 12.49], [-11.61, 9.4, 15.04], [1.93, 7.19, 15.12], [-9.67, 12.73, 15.81], [-9.69, 10.11, 17.13], [-11.63, 7.63, 17.56], [1.95, 5.15, 18.01], [1.9, 2.54, 19.38], [-9.72, 8.05, 19.87], [3.82, 5.85, 20.16], [-0.0, 1.68, 7.39], [-0.0, 7.19, 7.75], [-1.94, 5.06, 8.17], [-1.93, 2.44, 9.48], [1.93, 7.63, 10.0], [0.0, 5.18, 10.4], [-0.0, 2.54, 11.7], [3.87, 8.09, 12.41], [-1.93, 5.88, 12.49], [-1.93, 1.76, 15.04], [-1.93, 7.19, 15.12], [-0.0, 5.07, 15.82], [-0.02, 2.45, 17.13], [3.85, 7.62, 17.57], [-1.95, 5.15, 18.0], [-1.95, 2.54, 19.43], [-0.02, 0.38, 19.91], [-0.03, 5.79, 20.09], [-8.12, 10.21, 31.01], [-6.61, 11.68, 28.21], [-6.28, 9.56, 25.27], [-6.71, 11.45, 22.28], [-11.54, 9.62, 31.01], [-10.04, 11.09, 28.21], [-9.68, 9.06, 25.31], [-10.04, 10.97, 22.16], [-2.46, 7.86, 31.01], [-0.96, 9.33, 28.21], [-0.65, 7.26, 25.37], [-0.76, 9.31, 22.54], [-5.89, 7.27, 31.01], [-4.38, 8.74, 28.21], [-4.11, 6.62, 25.28], [-4.2, 8.6, 22.45], [-9.31, 6.68, 31.01], [-7.8, 8.15, 28.21], [-7.58, 6.0, 25.23], [-7.81, 8.01, 22.53], [-6.93, 13.74, 31.01], [-11.23, 7.57, 28.21], [-5.2, 13.07, 25.21], [-11.34, 7.57, 22.67], [-0.23, 4.92, 31.01], [1.28, 6.39, 28.21], [1.64, 4.26, 25.18], [1.38, 6.47, 22.71], [-3.66, 4.33, 31.01], [-2.15, 5.8, 28.21], [-1.76, 3.71, 25.25], [-2.06, 5.84, 22.57], [-1.27, 11.38, 31.01], [-5.57, 5.22, 28.21], [-5.23, 3.16, 25.29], [-5.71, 5.18, 22.36], [-4.7, 10.8, 31.01], [-3.19, 12.27, 28.21], [-2.89, 10.21, 25.22], [-3.46, 12.21, 22.18], [-1.42, 1.39, 31.01], [0.08, 2.87, 28.21], [0.42, 0.9, 25.4], [0.09, 2.94, 22.2], [0.96, 8.45, 31.01], [-3.34, 2.28, 28.21], [2.77, 7.92, 25.42], [-3.26, 2.35, 22.46], [3.19, 5.51, 31.01], [4.7, 6.98, 28.21], [-8.55, 12.48, 25.2], [4.67, 7.11, 22.79]], "relaxed_positions_A": [[-5.81, 9.32, 7.39], [-11.61, 7.19, 7.75], [-7.74, 12.7, 8.17], [-7.74, 10.07, 9.48], [-9.67, 7.63, 10.0], [-5.8, 12.82, 10.4], [-5.8, 10.18, 11.7], [-7.74, 8.09, 12.41], [-7.74, 13.52, 12.49], [-7.74, 9.4, 15.04], [-7.74, 14.83, 15.12], [-5.82, 12.72, 15.81], [-5.81, 10.13, 17.17], [-7.75, 7.62, 17.55], [-7.77, 12.73, 18.01], [-7.79, 10.17, 19.41], [-5.84, 8.09, 19.79], [-5.79, 13.44, 20.09], [-1.94, 9.32, 7.39], [-7.74, 7.19, 7.75], [-3.87, 12.7, 8.17], [-3.87, 10.07, 9.48], [-5.8, 7.63, 10.0], [-7.74, 5.18, 10.4], [-1.93, 10.18, 11.7], [-3.87, 8.09, 12.41], [-9.67, 5.88, 12.49], [-3.87, 9.4, 15.04], [-9.67, 7.19, 15.12], [-7.73, 5.08, 15.79], [-1.93, 10.14, 17.17], [-3.84, 7.63, 17.55], [-3.85, 12.71, 17.98], [-3.85, 10.17, 19.41], [-1.82, 8.07, 19.84], [-7.69, 5.86, 20.03], [1.93, 9.32, 7.39], [-3.87, 7.19, 7.75], [-5.81, 5.06, 8.17], [0.0, 10.07, 9.48], [-1.94, 7.63, 10.0], [-3.87, 5.18, 10.4], [-3.87, 2.54, 11.7], [0.0, 8.09, 12.41], [-5.8, 5.88, 12.49], [0.0, 9.4, 15.04], [-5.8, 7.19, 15.12], [-3.86, 5.08, 15.77], [-3.87, 2.5, 17.16], [0.02, 7.62, 17.56], [-5.77, 5.11, 17.96], [0.02, 10.25, 19.43], [1.86, 8.04, 19.88], [-3.86, 5.95, 20.07], [-9.68, 9.32, 7.39], [3.87, 7.19, 7.75], [1.93, 5.06, 8.17], [-11.61, 10.07, 9.48], [-7.74, 15.27, 10.0], [3.87, 5.18, 10.4], [-9.67, 10.18, 11.7], [-11.61, 8.09, 12.41], [1.93, 5.88, 12.49], [-11.61, 9.4, 15.04], [1.93, 7.19, 15.12], [-9.68, 12.72, 15.8], [-9.69, 10.12, 17.15], [-11.63, 7.6, 17.57], [1.95, 5.07, 18.0], [1.91, 2.46, 19.37], [-9.69, 7.98, 19.85], [3.81, 5.83, 20.19], [-0.0, 1.68, 7.39], [-0.0, 7.19, 7.75], [-1.94, 5.06, 8.17], [-1.93, 2.44, 9.48], [1.93, 7.63, 10.0], [0.0, 5.18, 10.4], [0.0, 2.54, 11.7], [3.87, 8.09, 12.41], [-1.93, 5.88, 12.49], [-1.93, 1.76, 15.04], [-1.93, 7.19, 15.12], [0.0, 5.08, 15.81], [-0.03, 2.46, 17.16], [3.86, 7.6, 17.59], [-1.95, 5.08, 17.97], [-1.97, 2.51, 19.41], [-0.05, 0.35, 19.92], [-0.04, 5.77, 20.09], [-8.12, 10.12, 31.11], [-6.61, 11.6, 28.32], [-6.26, 9.56, 25.35], [-6.79, 11.48, 22.32], [-11.54, 9.54, 31.11], [-10.03, 11.01, 28.32], [-9.65, 9.04, 25.42], [-10.06, 10.94, 22.16], [-2.46, 7.77, 31.11], [-0.95, 9.24, 28.32], [-0.67, 7.24, 25.46], [-0.82, 9.19, 22.58], [-5.89, 7.19, 31.11], [-4.38, 8.66, 28.32], [-4.12, 6.62, 25.37], [-4.25, 8.55, 22.43], [-9.31, 6.6, 31.11], [-7.8, 8.07, 28.32], [-7.59, 5.98, 25.34], [-7.82, 8.0, 22.55], [-6.93, 13.65, 31.11], [-11.22, 7.48, 28.32], [-5.21, 13.06, 25.32], [-11.34, 7.6, 22.69], [-0.23, 4.83, 31.11], [1.28, 6.31, 28.32], [1.63, 4.24, 25.25], [1.4, 6.47, 22.74], [-3.65, 4.25, 31.11], [-2.15, 5.72, 28.32], [-1.75, 3.66, 25.35], [-2.09, 5.76, 22.62], [-1.27, 11.3, 31.11], [-5.57, 5.13, 28.32], [-5.19, 3.15, 25.36], [-5.75, 5.1, 22.39], [-4.69, 10.71, 31.11], [-3.19, 12.18, 28.32], [-2.87, 10.2, 25.31], [-3.55, 12.22, 22.21], [-1.42, 1.31, 31.11], [0.09, 2.78, 28.32], [0.46, 0.9, 25.51], [0.09, 2.96, 22.13], [0.96, 8.36, 31.11], [-3.34, 2.19, 28.32], [2.77, 7.9, 25.51], [-3.23, 2.21, 22.5], [3.19, 5.42, 31.11], [4.7, 6.89, 28.32], [-8.58, 12.46, 25.3], [4.77, 7.12, 22.9]], "largest_force_eV_per_A": 0.049}, "run_times": ["structure search with the learned potential PET-MAD and D3 (142 atoms): 124 s on 16 vCPUs (AMD EPYC).", "r²SCAN+rVV10 relaxation of a slab in our DFT code, 2 runs (90 to 142 atoms): 54 to 779 s each on 16 vCPUs (AMD EPYC, Intel Xeon).", "r²SCAN+rVV10 single point of a slab in our DFT code, 2 runs (90 to 142 atoms): 40 to 905 s each on 16 vCPUs (AMD EPYC, Intel Xeon).", "r²SCAN+rVV10 relaxation of a slab in our DFT code (52 atoms): 254 s on 16 vCPUs (Intel Xeon).", "r²SCAN+rVV10 single point of a slab in our DFT code (52 atoms): 403 s on 16 vCPUs (Intel Xeon)."]}